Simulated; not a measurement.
{"title": "Diffusion of Cu through Ni₂Al₃, by Al vacancies", "series": ["Cu in intermetallic compounds, on a host atom's site", "Guests in Ni₂Al₃, on the Al site"], "method": "Plane-wave PAW DFT in our DFT code, in a neutral periodic cell of the ideal crystal, of fixed size, at 0 K, with no zero-point energy or spin–orbit coupling. The learned potential PET-MAD-S 1.6 proposed starting structures, and gives none of the values. r²SCAN relaxed them with quicker settings: a 2×2×2 k-mesh, a smearing of 0.2 eV, coarser grids, larger cores for a host's late metals, and plane waves that fade out around 390 eV. r²SCAN's energies are single points at those structures, on a 6×6×6 mesh (interpolated from a coarser one) with that cutoff at 510 eV and a search for lower electronic and magnetic states, and are extrapolated from a smearing of 0.1 eV to none. PBEsol, RPBE and optB86b-vdW gave single points on the coarse mesh, with spin only where r²SCAN has moments and with those structures stretched to each one's own lattice, and take r²SCAN's correction for the mesh.", "search": "The potential found 26 forms and tried 70 paths between them. r²SCAN then made 20 relaxations, screened the saddles that could matter by single points, and made 11 climbing-image elastic bands, from bent starts. No saddle's vibrations were calculated. The search allows one vacancy, within 5.2 Å of the guest, and at most one host atom on a wrong site, so it leaves out clusters of vacancies. This is diffusion through the perfect lattice, while in a real film grain boundaries are often much faster.", "definitions": "The migration barrier is the highest saddle of the lowest path found on which the guest can travel without end, over the defect's lowest form. The pair has to travel as a whole, so the vacancy must also get round the guest, or leave it and come back. A binding energy is positive where the two attract. The activation energies are the highest saddle over the lone guest on its site, with and without the cost of making the vacancy, and hold at low temperature while few guests are paired. But where a vacancy costs less than the binding energy, most guests on these sites are paired in equilibrium, so the one with equilibrium vacancies counts from the pair, and equals the migration barrier. Clusters aren't allowed for. A guest that prefers another sort of site has to pay that difference too. A removed host atom goes to a reservoir at either of two limits. Each is where the host meets that pure element (face-centred cubic Ni; face-centred cubic Al) or, if that comes first, where the other element's vacancies cost nothing. Each method has its own limits, which are named as in r²SCAN. These are outer bounds, which ignore antisites, the host's other compounds and any that the guest would form. A relaxation volume is by how much the defect would swell the crystal at a fixed shape (which the bulk modulus also assumes), and directions are on the conventional cell's three axes.", "known_errors": "Against measurements, the main method's activation energies with equilibrium vacancies, taken at a pure element's chemical potential or midway between the two and not at these records' narrower limits, were 51% off on average (2.25 eV, and at worst 101% too high, for Mo in MoSi₂) for 10 cases in TiC, ZrC, NbC, NiAl, MoSi₂, TiSi₂, CoSi₂ and TiN, and 9 were too high. That misses our mark for the values. The other functionals erred alike. The cell's size and the search's limits explain a part. The rest, which wasn't tested, is probably that real samples are off stoichiometry, and diffuse by clusters of defects or along boundaries. So diffusion in a real film may be many decades faster. The barrier wasn't checked apart from the other terms. In tests, a final mesh 1.6 times as dense moved 9 barriers by 0.01 eV on average (0.4% of their size, and 0.03 eV at most), and 21 vacancies' formation energies by 0.03 eV on average (1.4% of their size, and 0.13 eV at most). Cells of twice the size moved 14 barriers by 0.09 eV on average (3.0% of their size, and 0.39 eV at most), and 12 vacancies' formation energies by 0.07 eV on average (2.3% of their size, and 0.29 eV at most). VASP in our DFT code's place moved 7 barriers by 0.01 eV on average (0.3% of their size, and 0.02 eV at most), and 4 vacancies' formation energies by 0.01 eV on average (0.3% of their size, and 0.02 eV at most). The search can miss a lower path or form. Of 53 routes that a test searched again, twice as hard and with other potentials, 4 ended with a saddle or a resting form over 0.1 eV lower, and 2 with one that much higher, by up to 23% of the barrier. Binding energies are less sure in proportion. The denser mesh moved 7 of them by 0.03 eV on average (9% of their size, and 0.06 eV at most), and the larger cells moved 10 by 0.04 eV (10%, and 0.14 eV at most).", "doubts": ["Some of these results are doubtful; see the notes after them."], "host": {"name": "Ni₂Al₃", "structure": "Ni₂Al₃ type", "space_group": "P-3m1 (164)", "r²SCAN lattice constants, Å": [4.005, 4.005, 4.869], "r²SCAN bulk modulus, GPa": 145, "supercell": "90 sites, at least 11.96 Å from their images", "formation energy, eV per atom": {"r²SCAN": -0.64, "PBEsol": -0.62, "RPBE": -0.6, "optB86b-vdW": -0.62}, "r²SCAN mean Bader charges, e": {"Ni": -2.75, "Al": 1.83}, "r²SCAN chemical potentials, in eV from the pure elements'": {"Ni-rich": {"Ni": 0.0, "Al": -1.06}, "Al-rich": {"Ni": -1.6, "Al": 0.0}}}, "values": {"migration barrier, eV": {"r²SCAN": 1.17, "PBEsol": 1.32, "RPBE": 1.02, "optB86b-vdW": 1.19}, "vacancy's formation energy, eV": {"against pure Al": {"r²SCAN": 3.22, "PBEsol": 3.15, "RPBE": 2.77, "optB86b-vdW": 2.96}, "Ni-rich": {"r²SCAN": 2.15, "PBEsol": 2.12, "RPBE": 1.78, "optB86b-vdW": 1.93}, "Al-rich": {"r²SCAN": 3.22, "PBEsol": 3.15, "RPBE": 2.77, "optB86b-vdW": 2.96}}, "activation energy with equilibrium vacancies, eV": {"Ni-rich": {"r²SCAN": 3.2, "PBEsol": 3.13, "RPBE": 2.67, "optB86b-vdW": 2.89}, "Al-rich": {"r²SCAN": 4.27, "PBEsol": 4.16, "RPBE": 3.67, "optB86b-vdW": 3.92}}, "binding energy of the lowest pair, eV": {"r²SCAN": 0.11, "PBEsol": 0.32, "RPBE": 0.13, "optB86b-vdW": 0.23}, "activation energy at a fixed concentration of vacancies, eV": {"r²SCAN": 1.05, "PBEsol": 1.01, "RPBE": 0.9, "optB86b-vdW": 0.96}, "the path's highest hop that moves the guest": {"in which": "the guest moves 2.93 Å", "its top over the lowest pair, eV": {"r²SCAN": 1.17, "PBEsol": 1.33, "RPBE": 1.02, "optB86b-vdW": 1.19}}, "directions": "That barrier is for travel within the (0 0 1) plane or any equivalent. A vacancy that goes further than 5.2 Å from the guest wasn't tried, and might open more directions at that barrier.", "migration barrier in all three dimensions (an upper bound), eV": {"r²SCAN": 1.34, "PBEsol": 1.42, "RPBE": 1.22, "optB86b-vdW": 1.29}, "agreement": "r²SCAN, PBEsol, RPBE and optB86b-vdW put the migration barrier from 1.02 to 1.32 eV, a spread of 26% of r²SCAN's value."}, "rates": {"about": "Each is log₁₀ of a rate in s⁻¹, as ν exp(−E/kT) with that functional's energy. ν is 2.9 THz, the frequency in a sine-shaped well of the limiting hop's r²SCAN height, length and mass. That leaves out the entropy and the number of equivalent hops, which can add two or more decades, and an error of 0.1 eV is 0.75 decades at 400 °C.", "one pair's passages over the highest saddle": {"100 °C": {"r²SCAN": -3.3, "PBEsol": -5.4, "RPBE": -1.4, "optB86b-vdW": -3.6}, "400 °C": {"r²SCAN": 3.7, "PBEsol": 2.5, "RPBE": 4.8, "optB86b-vdW": 3.6}, "800 °C": {"r²SCAN": 7.0, "PBEsol": 6.2, "RPBE": 7.7, "optB86b-vdW": 6.9}}}, "the lowest form, in r²SCAN": {"form": "The guest is on a site of Al, 0.03 Å from its centre. Empty or shared site: Ni (2.5 Å from the guest). An atom of Ni (4.0 Å from the guest) stands on a site of Al.", "guest's nearest atoms' distances, Å": {"Ni": [2.46, 2.48, 2.54, 2.57], "Al": [2.6, 2.62, 2.62, 2.65, 2.78, 2.82]}, "guest's Bader charge, e": -0.55, "guest's Bader volume, Å³": 16.7, "guest's moment, μB": 0.0, "relaxation volume, Å³": -10.3, "atoms around the guest (x y z from it, Å)": "Ni 0.00 -0.05 -2.45; Ni -0.03 -0.01 2.48; Ni 2.01 1.16 -1.04; Ni -0.04 -2.34 -1.05; Al 1.91 1.09 1.39; Al -0.02 -2.22 1.38; Al -2.02 -0.94 -1.38; Al -2.06 0.98 1.33; Al -0.06 2.21 -1.68; Al 1.98 -1.17 -1.64"}, "the highest saddle, in r²SCAN": {"on a hop in which": "the guest moves 2.93 Å", "guest's nearest atoms' distances, Å": {"Ni": [2.35, 2.35, 2.7, 2.81], "Al": [2.48, 2.48, 2.83, 2.83]}, "guest's Bader charge, e": -0.34, "guest's Bader volume, Å³": 16.3, "guest's moment, μB": 0.0, "relaxation volume, Å³": -5.3, "atoms around the guest (x y z from it, Å)": "Ni -2.08 0.23 1.05; Ni 2.08 0.23 1.05; Al -2.02 0.29 -1.42; Al 2.02 0.29 -1.42; Ni 0.00 1.29 2.37; Ni 0.00 1.37 -2.46; Al -1.98 -2.03 0.02; Al 1.98 -2.03 0.02; Al 0.00 -0.92 -3.12; Ni 0.00 -3.14 1.01"}, "path": {"about": "Energies here are r²SCAN's with the quicker settings, over form A, which is the lowest with the final ones. These hops can be repeated without end, and each round advances the guest by 4.0 Å along [1 0 0] on average.", "forms": {"A": {"energy, eV": 0.0, "form": "The guest is on a site of Al, 0.03 Å from its centre. Empty or shared site: Ni (2.5 Å from the guest). An atom of Ni (4.0 Å from the guest) stands on a site of Al."}, "B": {"energy, eV": 0.22, "form": "The guest is on a site of Al, 0.02 Å from its centre. Empty site: Al (3.9 Å from the guest)."}, "C": {"energy, eV": 0.36, "form": "The guest is on a site of Al, 0.02 Å from its centre. Empty site: Al (2.7 Å from the guest)."}, "D": {"energy, eV": 0.28, "form": "The guest is on a site of Al, 0.03 Å from its centre. Empty site: Al (4.0 Å from the guest)."}, "E": {"energy, eV": 0.3, "form": "The guest is on a site of Al, 0.05 Å from its centre. Empty site: Al (2.9 Å from the guest)."}, "F": {"energy, eV": 0.45, "form": "The guest is on a site of Al, 0.01 Å from its centre. Empty site: Al (2.9 Å from the guest)."}, "G": {"energy, eV": 0.35, "form": "The guest is on a site of Al, 0.03 Å from its centre. Empty site: Al (3.9 Å from the guest)."}}, "hops": [{"from": "B", "to": "C", "in which": "an atom of Al moves 2.75 Å", "top, eV": 1.16}, {"from": "C", "to": "D", "in which": "an atom of Al moves 2.54 Å", "top, eV": 1.07}, {"from": "D", "to": "E", "in which": "an atom of Al moves 2.7 Å", "top, eV": 1.2}, {"from": "E", "to": "F", "in which": "the guest moves 2.93 Å", "top, eV": 1.22}, {"from": "F", "to": "G", "in which": "an atom of Al moves 2.45 Å", "top, eV": 1.09}, {"from": "G", "to": "F", "in which": "an atom of Al moves 2.45 Å", "top, eV": 1.09}, {"from": "F", "to": "E", "in which": "the guest moves 2.93 Å", "top, eV": 1.22}, {"from": "E", "to": "D", "in which": "an atom of Al moves 2.7 Å", "top, eV": 1.2}, {"from": "D", "to": "C", "in which": "an atom of Al moves 2.54 Å", "top, eV": 1.07}, {"from": "C", "to": "B", "in which": "an atom of Al moves 2.75 Å", "top, eV": 1.16}]}, "notes_on_the_results": {"doubts": ["The host's atoms are arranged otherwise in the lowest pair than round the lone vacancy. The other methods take r²SCAN's choice for each, which may itself make their binding energies differ."]}, "run_times": ["r²SCAN relaxation of the perfect supercell, in our DFT code (90 atoms): 26 s on 16 vCPUs (AMD EPYC).", "r²SCAN single points at the full cutoff, on the fine mesh with a search for lower electronic states, and on the coarse mesh, in our DFT code, 11 runs (89 to 90 atoms): 25 to 32 s each on one H100.", "single points in PBEsol, RPBE, optB86b-vdW, in our DFT code, 4 runs (89 to 90 atoms): 9 to 46 s each on one H100.", "relaxations of a reference crystal or molecule in each functional, in our DFT code, 8 runs (1 to 5 atoms): 6 to 34 s each on 8 vCPUs (AMD EPYC, Intel Xeon).", "a search for forms and paths with the learned potential PET-MAD-S 1.6, which only proposes structures (89 atoms): 527 s on 8 vCPUs (AMD EPYC).", "a stretch of the search for the lowest path, which is many r²SCAN relaxations and elastic bands, in our DFT code (89 atoms): 120 s on one H100.", "a search for single sites' forms with the learned potential PET-MAD-S 1.6, which only proposes structures, 2 runs (89 to 90 atoms): 144 to 449 s each on 4 vCPUs (AMD EPYC).", "r²SCAN relaxations of one site, in our DFT code, 2 runs (89 to 90 atoms): 61 to 208 s each on 8 vCPUs (AMD EPYC)."]}